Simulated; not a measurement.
{"formula": "Ba2Cd2O2TeSe", "space_group": "P3m1", "property": "refractive index and optical absorption", "method": {"name": "r²SCAN with spin–orbit coupling, by independent particles, with the shift that would give HSE06's gap without the coupling, and without excitons, local fields or phonons", "program": "dft", "known_error": "In our tests it missed 15 measured gaps of compounds of Tl, Pb or Bi by 0.4 eV on average, mostly too low, and eight refractive indices were 4% too high."}, "notes": ["Each transition is smeared by 0.1 eV, which limits how well an onset is placed.", "The onsets share the error of HSE06's gap. In our tests on 150 semiconductors to which it gave 1 to 4 eV, HSE06 missed the measured gap by 0.3 eV on average, and was up to about 1 eV too narrow in ionic ones.", "The remaining notes are on the crystal's structure and ground state.", "The gap of an oxide of Zn, Cd, In or tetravalent Sn in r²SCAN+rVV10 is often half the real one.", "With spin–orbit coupling a gap in r²SCAN+rVV10 is usually too narrow, so it needn't be nearer the real one than the gap without."], "caution": "Some of these results are doubtful; see the notes after them.", "structure": {"cell": {"a": 4.367, "c": 12.776}, "sites": [["Ba", "1a", 0, 0, 0], ["Ba", "1b", "1/3", "2/3", 0.4806], ["Cd", "1c", "2/3", "1/3", 0.2657], ["Cd", "1c", "2/3", "1/3", 0.7859], ["O", "1c", "2/3", "1/3", 0.4317], ["O", "1c", "2/3", "1/3", 0.9519], ["Te", "1a", 0, 0, 0.6909], ["Se", "1b", "1/3", "2/3", 0.1919]], "relaxed_in": "r²SCAN+rVV10", "starting_structure": "a calculated one from the Open Quantum Materials Database"}, "values": {"refractive_index_at_long_wavelengths": 2.28, "electronic_permittivity": 5.22, "refractive_index_at_589_nm": 2.44, "refractive_index_at_589_nm_by_polarisation": {"across c": 2.51, "along c": 2.3}, "birefringence_at_long_wavelengths": 0.152, "birefringence_at_589_nm": 0.21, "abbe_number": null, "onset_of_direct_absorption_at_1_per_μm_eV": 2.65, "onset_above_band_gap_eV": 1.14, "onset_of_direct_absorption_at_10_per_μm_eV": 3.29, "direct_absorption_at_589_nm_per_μm": 0.37, "efficiency_of_an_ideal_solar_cell_0.5_μm_thick_by_direct_absorption_percent": 10.6}, "ground_state": {"method": "r²SCAN+rVV10", "program": "dft", "energy_above_hull_meV_per_atom": 4, "magnetic_order": "none"}, "notes_on_the_results": {"notes": ["Every transition is moved up by 0.40 eV, which without the coupling would make the least direct gap 1.77 eV, as in HSE06. The coupling narrows r²SCAN's least direct gap by 0.26 eV, to 1.11 eV, which the shift makes 1.51 eV. It narrows r²SCAN's band gap by 0.26 eV, and the same change turns the 1.77 eV in HSE06 into 1.51 eV.", "Direct absorption that is under 1 per μm, but can still matter in a thick piece, begins at the least direct gap of 1.51 eV. The absorption at 589 nm is rough: near that height above the edge, a sum on this k-mesh without the coupling is up to 30% off the converged absorption. The absorption that is given below without the coupling is the converged one.", "The polarisations' onsets lie close together: their spread, from where one reaches 1 per μm to where all do, is 0.04 eV.", "Up to 9 eV, the mean ε₂, smoothed by 0.1 eV, has peaks of 6.4 at 4.9 eV, 7.5 at 5.6 eV and 7.9 at 6.4 eV.", "Light of 589 nm lies above the direct gap, so the index there is the real part of a complex one, which we haven't tested and which can change fast with the wavelength. The mean index rises by 0.1636 from 656 to 486 nm, for an Abbe number of 8.8, which doesn't count, since the crystal absorbs at or near those wavelengths.", "Sunlight (AM1.5G) offers 28.6 mA/cm² above the band gap of 1.51 eV, of which a film 500 nm thick on a mirror, with no reflection at its front, absorbs 9.7. With only the radiative loss of a perfect absorber with that gap, a film's efficiency would be 10.6%.", "Without the coupling, by the same functional and shift, absorption would reach 1 per μm at 2.71 eV, which is 0.94 eV above its band gap of 1.77 eV; the spread between polarisations would be 0.14 eV; at 589 nm the absorption would be 0.30 per μm and the index 2.43; a film's efficiency would be 10.7%."]}, "run_times": {"this_property": ["r²SCAN single point, 2 runs (8 atoms): 17 s (54 k-points) and 21 s (225 k-points) on 4 vCPUs (Intel Xeon).", "r²SCAN single point with band energies, 2 runs (8 atoms, 54 k-points): 18 s (bands at 4 k-points) and 28 s (bands at 57 k-points) on 4 vCPUs (Intel Xeon).", "HSE06 single point (8 atoms, 72 k-points): 13 s on 16 vCPUs (AMD EPYC).", "r²SCAN+SOC single point with band energies (8 atoms, 54 k-points, with a search for the band edges over many further k-points): 8 s on 16 vCPUs (AMD EPYC).", "r²SCAN+SOC single point with independent-particle optics (8 atoms, 144 k-points, 9,216-point k-mesh for the optics, 202 bands): 8.7 min on 16 vCPUs (AMD EPYC).", "r²SCAN single point with independent-particle optics (8 atoms, 144 k-points, 9,216-point k-mesh for the optics, 101 bands): 86 s on 16 vCPUs (AMD EPYC).", "r²SCAN single point with independent-particle optics (8 atoms, 144 k-points, 101 bands, k·p interpolation between the k-points): 26 s on 4 vCPUs (AMD EPYC).", "Together these used 2.9 vCPU-hours."]}}